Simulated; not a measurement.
{"formula": "Zr3NbO", "space_group": "Pm-3m", "property": "electron–phonon coupling and superconductivity", "method": {"name": "An attempt at harmonic phonons and their coupling to the electrons by linear response in r²SCAN, without spin–orbit coupling", "program": "dft", "known_error": "In our tests, several metals that have been made had an imaginary phonon in PBEsol, and of the 48 that didn't, three had one in r²SCAN."}, "values": {"electron_phonon_coupling_lambda": null, "superconducting_temperature_K": null}, "structure": {"cell": {"a": 4.487}, "sites": [["Zr", "3c", 0, 0.5, 0.5], ["Nb", "1a", 0, 0, 0], ["O", "1b", 0.5, 0.5, 0.5]], "relaxed_in": "r²SCAN", "starting_structure": "a calculated one from the Alexandria database"}, "ground_state": {"method": "r²SCAN", "program": "dft", "energy_above_hull_meV_per_atom": 96, "magnetic_order": "none"}, "notes_on_the_results": {"notes": ["No value is given. In r²SCAN it has an imaginary harmonic phonon, of 7.5i meV at q = (0.5, 0.5, 0) in the reciprocal axes of the cell that is given. The crystal may distort, or be held by its atoms' own motion, or the functional may be wrong. In that phonon, Zr has 100% of the atoms' mean square displacement. Of the mean square motion between Zr and its nearest neighbours (O), nearly all is across the bonds. There were 2 runs, in which the phonons' mesh, the k-points and the Fermi surface's mesh stood for supercells of the following widths. At 13, 40 and 99 Å, some phonons came out imaginary between the calculated wavevectors. At 16, 47 and 109 Å, a calculated phonon was imaginary, at 7.5i meV."]}, "run_times": {"this_property": ["r²SCAN single point, 2 runs (5 atoms): 5 s (5×5×5 k-mesh) and 10 s (11×11×11 k-mesh) on 4 vCPUs (Intel Xeon).", "r²SCAN relaxation (5 atoms, 500 k-points, 2 steps): 7 s on 4 vCPUs (Intel Xeon).", "r²SCAN DFPT electron–phonon coupling with its ground state, Boltzmann resistivity and Eliashberg equations, completed despite an imaginary phonon (5 atoms, 9×9×9 k-mesh, 3×3×3 q-mesh, 22×22×22 fine k- and q-mesh): 6.4 min on 16 vCPUs (Intel Xeon).", "r²SCAN DFPT electron–phonon coupling with its ground state, Boltzmann resistivity and Eliashberg equations, stopped early after an imaginary phonon (5 atoms, 864 k-points, 32-point q-mesh): 2.2 min on 16 vCPUs (Intel Xeon).", "Together these used 2.3 vCPU-hours."]}}